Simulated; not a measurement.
{"formula": "C15H10Cl2N2O2", "space_group": "P-1", "property": "orbital make-up of the electronic states", "method": {"name": "r²SCAN+rVV10, with Löwdin's projections of the states", "program": "our DFT code", "known_error": "In our tests on 61 crystals, our DFT code and VASP agreed within 0.05 eV on a centre and 1 point on a share nine times in ten, but another choice of orbitals often changes a share by 10 to 60% of itself, and typically moves a centre by 0.1 eV, or by 0.3 for an early metal's d and 0.7 for a metal's p."}, "notes": ["Our DFT code projects the states on free atoms' orbitals, made orthogonal by Löwdin's method, and our own script averages over energy, so counts and shares are approximate.", "A shell's centre is the mean energy of the middle 80% of its filled states, over all its element's atoms, and its marks are the means around their 10% and 90% points. Its count includes its share of the bonds, so a formally empty shell has one too.", "Energies are from the valence-band top, and states are counted down to −12 eV. A shell may have gaps between its marks, so its centre is a mean and needn't be a level. Weight in a distant band can pull a mark far out, and the centre too.", "The shares of the highest filled and the lowest empty state are means over any states that are degenerate with them. Those within 0.3 eV can differ, since a flatter band nearby can outweigh that state.", "The rest of the states lies in shells that aren't named, such as most elements' outer s, or in no orbital, as between the atoms.", "The remaining notes are on the crystal's structure and ground state.", "In a crystal of molecules, the gap in r²SCAN+rVV10 was typically 35 to 45% narrower than by G₀W₀ in our tests."], "caution": "Some of these results are doubtful; see the notes after them.", "structure": {"cell": {"a": 6.258, "b": 6.912, "c": 16.387, "alpha": 81.94, "beta": 84.55, "gamma": 73.59}, "sites": [["C", "2i", 0.0045, 0.3635, 0.4223], ["C", "2i", 0.0628, 0.7615, 0.9064], ["C", "2i", 0.0978, 0.4718, 0.2796], ["C", "2i", 0.1198, 0.4112, 0.7288], ["C", "2i", 0.1143, 0.8967, 0.761], ["C", "2i", 0.1196, 0.7165, 0.9879], ["C", "2i", 0.1595, 0.3581, 0.3552], ["C", "2i", 0.1834, 0.0045, 0.611], ["C", "2i", 0.1996, 0.837, 0.8452], ["C", "2i", 0.2133, 0.5172, 0.5858], ["C", "2i", 0.2746, 0.4066, 0.6614], ["C", "2i", 0.2696, 0.8928, 0.6877], ["C", "2i", 0.3165, 0.7493, 0.0081], ["C", "2i", 0.398, 0.8664, 0.8668], ["C", "2i", 0.456, 0.8229, 0.9484], ["H", "2i", 0.0129, 0.6589, 0.0355], ["H", "2i", 0.0067, 0.0936, 0.6145], ["H", "2i", 0.0555, 0.2725, 0.4801], ["H", "2i", 0.0902, 0.2605, 0.1116], ["H", "2i", 0.171, 0.3234, 0.7873], ["H", "2i", 0.2199, 0.4658, 0.2281], ["H", "2i", 0.3342, 0.5121, 0.5338], ["H", "2i", 0.4212, 0.1528, 0.4218], ["H", "2i", 0.3934, 0.1507, 0.0339], ["H", "2i", 0.5066, 0.9268, 0.821], ["O", "2i", 0.0881, 0.0496, 0.2472], ["O", "2i", 0.2975, 0.0045, 0.5454], ["N", "2i", 0.3773, 0.2359, 0.3657], ["N", "2i", 0.4776, 0.7791, 0.6962], ["Cl", "2i", 0.3873, 0.703, 0.11], ["Cl", "2i", 0.4538, 0.7393, 0.3262]], "relaxed_in": "r²SCAN+rVV10", "starting_structure": "a measured one from the Crystallography Open Database"}, "values": {"filled_shells": {"C 2p": {"electrons_per_atom": 2.7, "centre_eV": -5.17, "lower_mark_eV": -9.8, "upper_mark_eV": -1.2}, "H 1s": {"electrons_per_atom": 0.7, "centre_eV": -6.27, "lower_mark_eV": -10.4, "upper_mark_eV": -3.2}, "O 2p": {"electrons_per_atom": 4.6, "centre_eV": -3.59, "lower_mark_eV": -7.0, "upper_mark_eV": -0.4}, "N 2p": {"electrons_per_atom": 3.2, "centre_eV": -5.69, "lower_mark_eV": -10.5, "upper_mark_eV": -1.1}, "Cl 3p": {"electrons_per_atom": 5.0, "centre_eV": -3.35, "lower_mark_eV": -6.8, "upper_mark_eV": -1.6}}, "shares_within_0.3_eV_of_the_valence_band_top_percent": {"C 2p": 47, "O 2p": 29, "N 2p": 13, "Cl 3p": 7, "H 1s": 1, "the rest": 3}, "shares_within_0.3_eV_of_the_conduction_band_bottom_percent": {"N 2p": 41, "C 2p": 39, "O 2p": 15, "Cl 3p": 1, "the rest": 3}, "shares_of_the_highest_filled_state_percent": {"C 2p": 50, "O 2p": 28, "N 2p": 12, "Cl 3p": 7, "H 1s": 1, "the rest": 2}, "shares_of_the_lowest_empty_state_percent": {"C 2p": 40, "N 2p": 38, "O 2p": 18, "Cl 3p": 2, "the rest": 3}}, "ground_state": {"method": "r²SCAN+rVV10", "program": "our DFT code", "energy_above_hull_meV_per_atom": 356, "magnetic_order": "none"}, "notes_on_the_results": {"notes": ["What a shell has below the lowest energy that is counted, as in the 2s bands of N, O and F, is left out, so its count can be short. That limit may run through a band here, so the marks and centres of H 1s and N 2p may depend on it.", "The remaining notes are on the crystal's structure and ground state.", "Its volume ends 7% smaller than in the measured structure from which it began. The calculation leaves out thermal and zero-point expansion."]}, "run_times": {"this_property": ["Our DFT code, r²SCAN+rVV10 single point with density of states (62 atoms, 60 k-points, 360-point k-mesh for the density of states): 3.7 min on 16 vCPUs (Intel Xeon)."]}}